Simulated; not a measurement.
{"formula": "BaZnS2", "space_group": "Pnma", "property": "band gap", "method": {"name": "HSE06, without phonons or spin–orbit coupling, but for the values that name the coupling", "program": "dft", "known_error": "In our tests on 150 semiconductors to which it gave 1 to 4 eV, HSE06 missed the measured gap by 0.3 eV on average, and was up to about 1 eV too narrow in ionic ones."}, "caution": "The crystal's structure or ground state is in some doubt; see the notes after the results.", "structure": {"cell": {"a": 6.902, "b": 4.039, "c": 14.759}, "sites": [["Ba", "4c", 0.0511, 0.25, 0.1559], ["Zn", "4c", 0.3909, 0.25, 0.9362], ["S", "4c", 0.2206, 0.25, 0.5179], ["S", "4c", 0.2723, 0.25, 0.7955]], "relaxed_in": "r²SCAN+rVV10", "starting_structure": "a calculated one from the Alexandria database"}, "values": {"band_gap_eV": 3.23, "gap_type": "direct", "valence_top_at": "Γ", "conduction_bottom_at": "Γ", "least_direct_gap_eV": 3.23, "band_gap_with_spin_orbit_eV": 3.2}, "ground_state": {"method": "r²SCAN+rVV10", "program": "dft", "energy_above_hull_meV_per_atom": 64, "band_gap_eV": 2.57, "magnetic_order": "none"}, "notes_on_the_results": {"notes": ["The gap with spin–orbit coupling is HSE06's, less the 0.03 eV that the coupling takes from the gap in r²SCAN on this structure.", "The remaining notes are on the crystal's structure and ground state.", "Another structure of this formula, one from OQMD in space group Pnma too but with its atoms arranged differently, lies 37 meV per atom below the crystal."]}, "run_times": {"this_property": ["HSE06 single point with band energies (16 atoms, 24 k-points, bands at 4 k-points): 19 s on 16 vCPUs (AMD EPYC).", "r²SCAN single point, 2 runs (16 atoms): 10 s (24 k-points) and 19 s (96 k-points) on 4 vCPUs (AMD EPYC).", "r²SCAN single point with band energies (16 atoms, 24 k-points, bands at 48 k-points): 10 s on 16 vCPUs (AMD EPYC).", "r²SCAN single point with band energies, 2 runs (16 atoms, 24 k-points): 14 s (bands at 11 k-points) and 14 s (bands at 14 k-points) on 4 vCPUs (AMD EPYC).", "r²SCAN+SOC single point with band energies (16 atoms, 24 k-points, with a search for the band edges over many further k-points): 27 s on 16 vCPUs (AMD EPYC).", "Together these used 19 vCPU-minutes.", "Of these, the runs added for a study of the band edges with spin–orbit coupling (methods run: r²SCAN, r²SCAN+SOC) used 14 vCPU-minutes.", "A calculation may also rest on runs that weren't added for it."]}}